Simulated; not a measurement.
{"material": "amorphous Ga₀.₆Y₀.₄O₁.₂₉N₀.₁₄ on 4H-SiC", "family": "amorphous insulators on GaN and silicon carbide", "design": {"channel": "4H-SiC", "host": "Ga", "guest": "Y", "share": 0.4, "nitrogen": 0.1}, "what": "one cell of amorphous Ga₀.₆Y₀.₄O₁.₂₉N₀.₁₄", "formula": "Ga28Y19N7O60", "method": "Quenched from the melt with the learned potential PET-MAD, which also gave the vibrations, and relaxed with its cell in r²SCAN (our DFT code). The gap with vibrations is from one snapshot, so its difference from the gap at rest is noisy. A gap is at Γ. It passes over one filled level for every 20 anions, and up to as many empty ones that are spread over fewer than ten atoms. The optical permittivity is from r²SCAN in VASP.", "check_against_measurements": {"summary": "Barriers for holes were compared with 18 photoemission values from three groups, mostly of simple oxides on GaN. A change of insulator within one group's values was 0.63 eV off, against 1.03 eV for predicting no change, but among the metal oxides alone it was hardly better than predicting no change. Barriers for electrons failed the same check (1.6 eV off, no better than no change), and oxynitrides, the interface's own dipole and the other properties are unchecked.", "properties": {"barrier for holes": {"bar": "missed, with an error in a change of 0.63 eV, where 0.5 was allowed and predicting no change gives 1.03", "least_change_taken_as_resolved": "0.65 eV"}}, "failed": {"barrier for electrons": "an error in a change of 1.63 eV, against a bar of 0.50 and 1.60 for predicting no change"}}, "known_limit": "Against 12 measured cases on GaN and SiC, ten of this method's conduction edges were within about 0.8 eV, as often high as low. MgO's was about 3 eV too low, and that of an oxide of Al and Ti 1.5 eV too high. So a change in the barrier for electrons between insulators was no better than predicting none.", "caveats": ["By our own rule, a cell is partly crystallised if its cations' strongest Bragg peak is over half a perfect crystal's. Glassy ones have 0.15 to 0.4 of it, and some lie between.", "The hybrid's gaps of these glasses can miss those of real films by about 2 eV either way. Silica's is 9.9 eV against a measured 8.9 (Afanas'ev and Stesmans, 2000), and MgO's barriers on GaN are 2.3 eV for holes and 0.1 for electrons, against a measured 1.2 and 2.8 (Supardan and colleagues, 2019)."], "quench_ps": 14.7, "partly_crystallised": false, "density_g_cm3": 5.092, "optical_permittivity_zz": 3.745, "gap_ev": {"r2scan": 3.087, "hse06": 4.054, "dielectric_dependent_pbe0": 4.939, "dielectric_dependent_pbe0_with_vibrations": 4.854}, "cations": {"Ga": {"anions_around": 4.357, "median_bond_angstrom": 1.888}, "Y": {"anions_around": 6.737, "median_bond_angstrom": 2.333}}, "largest_force_left_ev_angstrom": 0.046, "structure_from_learned_potential": {"lattice_angstrom": [[11.566, 0.0, 0.0], [0.0, 11.566, 0.0], [0.0, 0.0, 11.566]], "sites_fractional": [["O", 0.0521, 0.8227, 0.4627], ["O", 0.5293, 0.0161, 0.3981], ["O", 0.2086, 0.5152, 0.1165], ["O", 0.2246, 0.8092, 0.6288], ["Ga", 0.3716, 0.8361, 0.6712], ["Ga", 0.504, 0.9495, 0.8199], ["Ga", 0.9854, 0.1003, 0.3322], ["Ga", 0.7339, 0.2891, 0.8001], ["O", 0.8508, 0.3195, 0.9025], ["Y", 0.8277, 0.6689, 0.0996], ["N", 0.6528, 0.9084, 0.7711], ["Ga", 0.7238, 0.0548, 0.7514], ["Y", 0.5102, 0.8253, 0.3979], ["N", 0.7046, 0.9799, 0.1818], ["O", 0.1163, 0.4535, 0.863], ["Y", 0.0455, 0.7291, 0.6245], ["Ga", 0.858, 0.5474, 0.5962], ["O", 0.772, 0.2235, 0.1359], ["O", 0.0537, 0.9748, 0.2619], ["Ga", 0.3775, 0.3406, 0.5035], ["O", 0.8332, 0.057, 0.3682], ["Ga", 0.1357, 0.7448, 0.0677], ["O", 0.6072, 0.8043, 0.0176], ["Ga", 0.1139, 0.0218, 0.1161], ["O", 0.4908, 0.7824, 0.5817], ["O", 0.4029, 0.8135, 0.8301], ["Ga", 0.7152, 0.8653, 0.9164], ["Y", 0.3662, 0.1539, 0.0414], ["O", 0.4867, 0.092, 0.1739], ["O", 0.6403, 0.415, 0.8403], ["O", 0.3108, 0.9045, 0.3747], ["N", 0.4059, 0.0038, 0.6968], ["O", 0.8601, 0.708, 0.5758], ["Ga", 0.816, 0.0668, 0.0858], ["O", 0.3524, 0.3603, 0.214], ["O", 0.8215, 0.7496, 0.9188], ["N", 0.0138, 0.6498, 0.0122], ["O", 0.8983, 0.4768, 0.4506], ["O", 0.2195, 0.1444, 0.1859], ["Ga", 0.027, 0.8202, 0.3082], ["Y", 0.4651, 0.6516, 0.9248], ["Y", 0.1811, 0.9533, 0.5128], ["O", 0.2816, 0.1216, 0.4901], ["Y", 0.6415, 0.3858, 0.5292], ["O", 0.0168, 0.299, 0.5781], ["O", 0.1445, 0.0822, 0.6799], ["O", 0.7874, 0.328, 0.6545], ["O", 0.4577, 0.9843, 0.9728], ["Y", 0.6712, 0.7531, 0.6411], ["O", 0.2619, 0.9398, 0.1219], ["Y", 0.0123, 0.0325, 0.8483], ["Ga", 0.7276, 0.5562, 0.8479], ["Y", 0.4702, 0.3375, 0.8148], ["O", 0.0393, 0.5344, 0.6173], ["O", 0.8159, 0.5431, 0.2349], ["O", 0.7441, 0.2724, 0.4179], ["O", 0.2288, 0.0199, 0.9058], ["Ga", 0.0638, 0.4363, 0.4896], ["Ga", 0.3112, 0.8925, 0.9665], ["O", 0.4651, 0.237, 0.3958], ["Y", 0.8464, 0.3657, 0.2821], ["Ga", 0.0807, 0.5049, 0.0105], ["O", 0.8722, 0.7896, 0.2728], ["Ga", 0.1471, 0.1982, 0.5563], ["O", 0.2855, 0.7396, 0.0063], ["O", 0.3772, 0.483, 0.8884], ["O", 0.6231, 0.3539, 0.2421], ["Y", 0.159, 0.3264, 0.2059], ["O", 0.7957, 0.0044, 0.9371], ["N", 0.9796, 0.1021, 0.0542], ["O", 0.1335, 0.4749, 0.3468], ["Ga", 0.2961, 0.8203, 0.2368], ["Ga", 0.4801, 0.3788, 0.299], ["O", 0.0026, 0.254, 0.3034], ["O", 0.0599, 0.2304, 0.8624], ["Ga", 0.4899, 0.6451, 0.2071], ["O", 0.8568, 0.5361, 0.7583], ["N", 0.494, 0.5395, 0.0894], ["O", 0.3505, 0.6606, 0.2926], ["O", 0.4605, 0.8262, 0.1982], ["Ga", 0.5564, 0.9317, 0.1136], ["Ga", 0.9774, 0.7697, 0.9053], ["Y", 0.7743, 0.6508, 0.3867], ["Ga", 0.1949, 0.3154, 0.8795], ["Ga", 0.9586, 0.254, 0.0016], ["Ga", 0.77, 0.915, 0.3191], ["O", 0.8766, 0.1002, 0.7307], ["O", 0.2238, 0.3458, 0.5327], ["O", 0.6955, 0.5622, 0.5493], ["Y", 0.8544, 0.1669, 0.5473], ["Ga", 0.2074, 0.59, 0.2646], ["O", 0.6849, 0.0939, 0.5946], ["O", 0.0089, 0.8437, 0.772], ["Ga", 0.279, 0.0787, 0.7632], ["O", 0.3115, 0.2293, 0.8114], ["N", 0.1452, 0.7405, 0.2312], ["O", 0.4849, 0.3015, 0.621], ["O", 0.7439, 0.539, 0.0031], ["O", 0.6274, 0.1741, 0.8134], ["Ga", 0.3646, 0.4378, 0.0571], ["Y", 0.6449, 0.3875, 0.0566], ["O", 0.7005, 0.834, 0.4406], ["O", 0.0578, 0.8797, 0.009], ["O", 0.0401, 0.0904, 0.4824], ["Y", 0.5057, 0.1088, 0.5612], ["O", 0.2486, 0.3131, 0.026], ["O", 0.4834, 0.2984, 0.0032], ["Y", 0.6447, 0.1516, 0.2838], ["Y", 0.9743, 0.3812, 0.7513], ["Y", 0.357, 0.0839, 0.3163], ["O", 0.604, 0.6733, 0.31], ["O", 0.6143, 0.6537, 0.7961], ["O", 0.0073, 0.3808, 0.0885], ["O", 0.47, 0.4567, 0.4387]]}, "structure_after_r2scan": {"lattice_angstrom": [[11.334, 0.029, 0.217], [0.029, 11.549, -0.089], [0.217, -0.089, 11.713]], "sites_fractional": [["O", 0.052, 0.8224, 0.4667], ["O", 0.5326, 0.0144, 0.3951], ["O", 0.2024, 0.514, 0.117], ["O", 0.225, 0.8097, 0.6283], ["Ga", 0.3715, 0.8396, 0.673], ["Ga", 0.5041, 0.9502, 0.8208], ["Ga", 0.9932, 0.1017, 0.3303], ["Ga", 0.7275, 0.294, 0.7965], ["O", 0.8341, 0.3178, 0.9087], ["Y", 0.7929, 0.6795, 0.1067], ["N", 0.6576, 0.9111, 0.7712], ["Ga", 0.7176, 0.0577, 0.7344], ["Y", 0.5117, 0.8227, 0.3928], ["N", 0.7104, 0.9791, 0.1882], ["O", 0.105, 0.4509, 0.8749], ["Y", 0.0459, 0.7287, 0.629], ["Ga", 0.858, 0.5476, 0.5974], ["O", 0.7843, 0.222, 0.124], ["O", 0.0591, 0.9722, 0.2622], ["Ga", 0.3811, 0.3427, 0.4983], ["O", 0.8365, 0.06, 0.3693], ["Ga", 0.1327, 0.7357, 0.0738], ["O", 0.6262, 0.8073, 0.0266], ["Ga", 0.11, 0.0087, 0.1104], ["O", 0.4901, 0.7848, 0.5765], ["O", 0.4006, 0.8137, 0.8282], ["Ga", 0.7221, 0.8633, 0.9088], ["Y", 0.3633, 0.1469, 0.0484], ["O", 0.4926, 0.0905, 0.1728], ["O", 0.6326, 0.4225, 0.8379], ["O", 0.3109, 0.9044, 0.3738], ["N", 0.4084, 0.0054, 0.7011], ["O", 0.8607, 0.7087, 0.5789], ["Ga", 0.8257, 0.0529, 0.0907], ["O", 0.3537, 0.3724, 0.2138], ["O", 0.8183, 0.7358, 0.9084], ["N", 0.0032, 0.6509, 0.023], ["O", 0.8985, 0.4758, 0.4526], ["O", 0.2283, 0.1496, 0.1995], ["Ga", 0.0313, 0.8202, 0.3136], ["Y", 0.4507, 0.6428, 0.918], ["Y", 0.181, 0.9516, 0.516], ["O", 0.2929, 0.1176, 0.5008], ["Y", 0.6431, 0.3896, 0.531], ["O", 0.0186, 0.299, 0.5855], ["O", 0.1408, 0.079, 0.6813], ["O", 0.7848, 0.3296, 0.6527], ["O", 0.4622, 0.9795, 0.9748], ["Y", 0.6687, 0.7526, 0.6395], ["O", 0.2654, 0.9435, 0.1206], ["Y", 0.0014, 0.0337, 0.8477], ["Ga", 0.727, 0.5677, 0.8537], ["Y", 0.4645, 0.3325, 0.8132], ["O", 0.0415, 0.5344, 0.6166], ["O", 0.827, 0.5502, 0.2351], ["O", 0.7425, 0.2771, 0.4135], ["O", 0.2323, 0.0243, 0.9109], ["Ga", 0.0665, 0.4341, 0.4898], ["Ga", 0.3102, 0.8908, 0.966], ["O", 0.4668, 0.2386, 0.3872], ["Y", 0.8489, 0.372, 0.2743], ["Ga", 0.065, 0.5033, 0.0223], ["O", 0.8765, 0.7927, 0.2767], ["Ga", 0.1506, 0.1972, 0.5599], ["O", 0.2852, 0.7374, 0.0054], ["O", 0.3668, 0.4774, 0.8889], ["O", 0.6301, 0.3543, 0.2309], ["Y", 0.1578, 0.3269, 0.2084], ["O", 0.8163, 0.99, 0.9422], ["N", 0.9855, 0.1015, 0.0609], ["O", 0.1345, 0.4769, 0.3474], ["Ga", 0.2973, 0.8231, 0.2352], ["Ga", 0.4848, 0.3829, 0.2938], ["O", 0.0014, 0.2571, 0.3111], ["O", 0.0454, 0.2292, 0.869], ["Ga", 0.4965, 0.6498, 0.1947], ["O", 0.8534, 0.5336, 0.7564], ["N", 0.494, 0.5414, 0.079], ["O", 0.36, 0.6585, 0.2925], ["O", 0.462, 0.8282, 0.1956], ["Ga", 0.5622, 0.9348, 0.116], ["Ga", 0.9775, 0.7648, 0.9128], ["Y", 0.7835, 0.6525, 0.3871], ["Ga", 0.1834, 0.3109, 0.8895], ["Ga", 0.9371, 0.2512, 0.0148], ["Ga", 0.7725, 0.9173, 0.325], ["O", 0.8735, 0.1013, 0.7241], ["O", 0.2233, 0.3431, 0.5193], ["O", 0.6929, 0.5673, 0.5473], ["Y", 0.8574, 0.1745, 0.5414], ["Ga", 0.2148, 0.5879, 0.2645], ["O", 0.6839, 0.0953, 0.5847], ["O", 0.0123, 0.8404, 0.7814], ["Ga", 0.2745, 0.0805, 0.7655], ["O", 0.298, 0.2359, 0.7997], ["N", 0.1514, 0.7386, 0.2331], ["O", 0.4815, 0.3032, 0.6168], ["O", 0.7446, 0.5372, 0.0046], ["O", 0.6203, 0.1764, 0.8063], ["Ga", 0.3642, 0.4345, 0.0564], ["Y", 0.6502, 0.379, 0.0437], ["O", 0.6998, 0.8315, 0.4425], ["O", 0.0627, 0.8739, 0.015], ["O", 0.0474, 0.0938, 0.4785], ["Y", 0.4997, 0.1089, 0.5575], ["O", 0.2441, 0.3055, 0.0293], ["O", 0.4796, 0.2958, 0.9999], ["Y", 0.6486, 0.1545, 0.285], ["Y", 0.9722, 0.3813, 0.757], ["Y", 0.3586, 0.0838, 0.3182], ["O", 0.6253, 0.6867, 0.2791], ["O", 0.6101, 0.6583, 0.7967], ["O", 0.9941, 0.3778, 0.1001], ["O", 0.4767, 0.4581, 0.4352]]}, "run_times": ["r²SCAN and HSE06 on the channel's crystal in our DFT code (8 atoms): 8 s on 16 vCPUs (Intel Xeon).", "melt, quench and vibrations of the glass with PET-MAD, 6 runs (114 atoms): 1,025 to 2,283 s each on 4 vCPUs (AMD EPYC, Intel Xeon).", "r²SCAN relaxation of the glass in our DFT code, 6 runs (114 atoms): 193 to 865 s each on 16 vCPUs (AMD EPYC, Intel Xeon).", "levels of the glass in our DFT code, once with HSE06 and twice with dielectric-dependent PBE0, 6 runs (114 atoms): 347 to 786 s each on 16 vCPUs (AMD EPYC).", "melt and quench of the insulator on the channel with PET-MAD, 10 runs (289 atoms): 1,306 to 3,503 s each on 16 vCPUs (AMD EPYC).", "r²SCAN relaxation of the stack in our DFT code, 10 runs (385 atoms): 258 to 488 s each on 16 vCPUs (AMD EPYC, Intel Xeon)."]}